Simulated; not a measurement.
{"formula": "ZnAlF5", "space_group": "Immm", "property": "phonon spectrum", "method": {"name": "harmonic phonons by finite displacements in r²SCAN", "program": "Our DFT code for the forces and phonopy 4.13 for the interpolation, with our own scripts for the force constants and sums", "known_error": "In our tests of r²SCAN, 11 of 136 crystals with a measured structure had an imaginary mode, and in 7 crystals whose lowest mode was at 20i to 73i cm⁻¹, VASP's lay within 9 cm⁻¹ of it."}, "notes": ["The force constants are from frozen waves at 12 distinct wavevectors, on a superlattice that is at least 14 Å across.", "The LO–TO splitting is from Born charges and ε∞ found by perturbation theory in our DFT code with r²SCAN.", "The optical frequencies at Γ are without the shift of the longitudinal modes.", "The zone's boundary is listed only where a wave doubles the cell.", "The dispersion's lines are in the reciprocal axes of the conventional cell, and run from Γ up to the wave that doubles the primitive cell. A point with * is interpolated, which is least sure for the lowest branches, and can make a real mode imaginary. At ζ = 0 the longitudinal modes have their shift for that direction.", "A negative frequency is an imaginary one.", "Wavevectors q are in the reciprocal axes of the conventional cell.", "The remaining notes are on the crystal's structure and ground state.", "The gap of a halide in r²SCAN is typically 25 to 35% too narrow, by our tests."], "caution": "Some of these results are doubtful; see the notes after them.", "values": {"has_imaginary_modes": true, "most_imaginary_frequency_cm-1": -50, "most_imaginary_at": "q = (1/2, 1/2, 0)", "highest_frequency_cm-1": 817, "optical_frequencies_at_gamma_cm-1": [-20, 81, 122, 194, 213, 239, 251, 253, 270, 316, 338, 384, 436, 451, 547, 623, 647, 743], "highest_longitudinal_frequency_at_gamma_cm-1": 817, "frequencies_at_zone_boundary_cm-1": {"q = (1/2, 1/2, 0)": [-50, 76, 97, 122, 122, 143, 158, 218, 241, 279, 293, 337, 350, 372, 398, 448, 542, 597, 628, 642, 704], "q = (1/2, 0, 1/2)": [-42, 48, 76, 123, 140, 181, 192, 231, 233, 290, 300, 333, 334, 355, 395, 480, 538, 553, 617, 654, 714], "q = (0, 0, 1)": [56, 76, 112, 129, 142, 144, 193, 194, 209, 234, 250, 259, 271, 353, 403, 507, 534, 551, 623, 650, 743], "q = (0, 1/2, 1/2)": [66, 92, 102, 129, 161, 188, 198, 203, 209, 231, 234, 286, 319, 339, 391, 422, 441, 574, 640, 735, 743]}, "dispersion_cm-1": {"(ζ, 0, 0)": {"ζ = 0": [-20, 0, 0, 0, 122, 153, 194, 213, 239, 251, 253, 270, 316, 384, 436, 444, 451, 547, 623, 647, 817], "ζ = 1/4*": [50, 64, 68, 97, 123, 135, 138, 217, 262, 288, 306, 306, 309, 369, 445, 450, 480, 543, 601, 644, 787], "ζ = 1/2": [-37, -10, 77, 99, 130, 152, 186, 219, 249, 290, 292, 330, 334, 357, 449, 479, 538, 538, 631, 642, 707], "ζ = 3/4*": [37, 75, 94, 131, 139, 168, 181, 191, 239, 246, 277, 291, 303, 386, 463, 484, 511, 545, 581, 646, 754], "ζ = 1": [56, 76, 112, 129, 142, 144, 193, 194, 209, 234, 250, 259, 271, 353, 403, 507, 534, 551, 623, 650, 743]}, "(0, ζ, 0)": {"ζ = 0": [-20, 0, 0, 0, 81, 189, 213, 230, 239, 251, 253, 270, 316, 338, 390, 436, 451, 623, 647, 682, 743], "ζ = 1/4*": [26, 37, 58, 78, 84, 190, 213, 221, 223, 237, 268, 278, 312, 337, 387, 436, 460, 608, 647, 689, 743], "ζ = 1/2": [65, 66, 86, 108, 137, 177, 201, 202, 211, 230, 263, 283, 301, 340, 399, 429, 479, 594, 648, 682, 743], "ζ = 3/4*": [60, 96, 120, 126, 137, 141, 193, 194, 210, 229, 260, 264, 284, 349, 409, 464, 498, 588, 646, 649, 743], "ζ = 1": [56, 76, 112, 129, 142, 144, 193, 194, 209, 234, 250, 259, 271, 353, 403, 507, 534, 551, 623, 650, 743]}, "(0, 0, ζ)": {"ζ = 0": [-20, 0, 0, 0, 81, 122, 194, 213, 239, 251, 253, 316, 319, 338, 384, 436, 465, 547, 623, 743, 783], "ζ = 1/4*": [19, 32, 52, 87, 106, 123, 193, 207, 236, 250, 251, 304, 310, 341, 388, 440, 463, 547, 630, 743, 770], "ζ = 1/2": [49, 51, 97, 110, 126, 191, 192, 195, 217, 240, 251, 266, 296, 346, 395, 442, 486, 549, 638, 733, 743], "ζ = 3/4*": [55, 70, 125, 134, 135, 157, 188, 191, 224, 234, 250, 252, 280, 351, 401, 475, 518, 550, 632, 681, 743], "ζ = 1": [56, 76, 112, 129, 142, 144, 193, 194, 209, 234, 250, 259, 271, 353, 403, 507, 534, 551, 623, 650, 743]}}, "density_of_states": {"bin_width_cm-1": 50, "percent_of_modes": [2, 10, 12, 11, 9, 10, 8, 6, 7, 4, 3, 5, 5, 3, 3, 3, 0], "percent_imaginary": 1.0}, "mean_frequency_cm-1": null, "zero_point_energy_meV_per_atom": null, "vibrational_entropy_J_per_K_mol_atoms": null, "isochoric_heat_capacity_J_per_K_mol_atoms": null}, "structure": {"cell": {"a": 3.538, "b": 6.165, "c": 7.375}, "sites": [["Zn", "2a", 0, 0, 0], ["Al", "2c", 0.5, 0.5, 0], ["F", "2d", 0.5, 0, 0.5], ["F", "4h", 0, 0.2946, 0.5], ["F", "4i", 0, 0, 0.2572]], "relaxed_in": "r²SCAN", "starting_structure": "a calculated one, made by putting other elements into a structure from the Materials Project or the Crystallography Open Database and relaxing it with the learned potential PET-OMat"}, "ground_state": {"method": "r²SCAN", "program": "our DFT code", "energy_above_hull_meV_per_atom": 43, "magnetic_order": "none"}, "notes_on_the_results": {"notes": ["There are imaginary modes at 4 of the 12 wavevectors that were calculated. The lowest calculated mode is 50i cm⁻¹ at q = (1/2, 1/2, 0). It has 100% of its kinetic energy on F. F moves furthest. So the crystal would distort at 0 K, unless zero-point motion prevents it. Heat can make such a structure stable, which harmonic phonons can't show.", "The sums over the modes don't count as values, since they need every mode to be real. With every imaginary mode, which is 1.0% of all, taken as a real one of the same size, the sums over the zone give a mean frequency of 321 cm⁻¹, a zero-point energy of 59.7 meV per atom, and at 298 K an entropy of 23.0 and a heat capacity of 19.9 J/(K·mol of atoms)."]}, "run_times": {"this_property": ["Our DFT code, r²SCAN single point, 39 runs: from 7 s (7 atoms, 192 k-points) to 17 s (14 atoms, 96 k-points) on 4 vCPUs (AMD EPYC), summing to 7.5 min.", "Our DFT code, r²SCAN single point, 40 runs (28 atoms, 48 k-points): 8 to 14 s each on 16 vCPUs (AMD EPYC), summing to 7.2 min.", "Our DFT code, r²SCAN DFPT permittivity and Born charges with their ground state (7 atoms, 144 k-points, further k-points of its own for the field's response): 11 s on 4 vCPUs (AMD EPYC).", "phonopy, phonon spectrum and thermal properties from given force constants (7 atoms): 3 s on 4 vCPUs (AMD EPYC).", "phonopy, phonon density of states from given force constants (7 atoms): 2 s on 4 vCPUs (AMD EPYC).", "phonopy, phonon dispersion from given force constants (7 atoms): 2 s on 4 vCPUs (AMD EPYC).", "Together these used 2.4 vCPU-hours."]}}